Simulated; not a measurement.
{"material": "amorphous SiO₂/largely crystalline HfO₂ with an oxide layer of 75% V and 25% Tc", "family": "dipole layers between amorphous silica and largely crystalline hafnia", "design": {"dopant": "Tc", "codopant": "V", "share": 75}, "added_cations_1e14_per_cm2": {"Tc": 1.81, "V": 5.44}, "method": "Learned potentials made this structure. NEP89 quenched the two films, and PET-MAD relaxed them, and then, with every mass set to 25 u, melted the middle of the stack at 5000 K, held it at 3200 K for 4.5 ps, cooled it to 1400 K in 9 ps and then to 100 K, and relaxed it. r²SCAN at 500 eV (PAW, Γ point, dipole correction) then relaxed it for up to 12 steps, towards 0.12 eV/Å. Atoms tagged 0 stayed where the potentials put them, and those tagged 2 moved as one body. The undoped stacks' and crystalline oxides' values were calculated beforehand in the DFT code, with the same PAW files. A threshold shift is the vacuum step of a blank, which is the same stack with a layer of HfO₂, less this stack's. In trials with Tc alone, no chain of bonds joined the silica to the hafnia in 8 of 11 cells. The shift of such a cell is that of two separate faces with the oxide between them, and not of a bonded gate stack.", "check_against_measurements": "This method missed its check: for six elements, differences between mean shifts were 0.32 V off, where 0.25 was allowed and predicting no change gives 0.44. That supports a large change's direction, and not its size. The other quantities are unchecked. No measured shift was compared for Tc. No measured shift was compared for V.", "limits": "There is no silicon channel, gate metal or fixed charge, and the layer was put at the interface by hand. The potentials have no explicit long-range electrostatics. PET-MAD's energies favour large dipoles more than r²SCAN's do, so it probably exaggerates differences between layers. The slab's free faces can set its gap. The melt's height is fixed by an assumed volume for each oxide, which the added thickness mostly repeats.", "note": "This is one small glass. Its step scatters from glass to glass by 0.6 to 1.2 V, depending on the layer, so only the mean of many is a prediction. A state's shares are as the DFT code divides it among the atoms, and another division would give other shares.", "zero_of_the_shifts": "The blank only adds HfO₂ to HfO₂, which should shift nothing, yet its vacuum step lies 0.26 ± 0.05 V from that of the stack with no layer, for an unknown cause. So the zero of these shifts is unsure by about that much, and those from the blank were mostly more negative than the measured ones. This layer's mean shift is negative from the blank and positive from the stack with no layer, so the calculation doesn't show which way it moves a threshold.", "r2SCAN": {"vacuum_step_hafnia_less_silica_eV": -2.802, "slab_gap_eV": 0.352, "highest_filled_state_shares": {"O": 0.95, "Si": 0.04, "Hf": 0.0, "V": 0.01, "Tc": 0.0}, "lowest_empty_state_shares": {"O": 0.24, "Si": 0.0, "Hf": 0.02, "V": 0.74, "Tc": 0.0}, "threshold_shift_V": 1.433, "largest_force_left_eV_per_angstrom": 0.236, "dopants": {"Tc": {"effective_coordination_number": 3.76, "oxygen_bond_angstrom": 1.705, "share_of_its_oxygens_on_Si": 0.12, "share_of_its_oxygens_on_Hf": 0.12}, "V": {"effective_coordination_number": 3.83, "oxygen_bond_angstrom": 1.723, "share_of_its_oxygens_on_Si": 0.19, "share_of_its_oxygens_on_Hf": 0.48}}, "Si_O_Si_bridges": 46, "oxygens_on_one_Si": 5, "O_O_bonds": 0}, "structure_from_the_learned_potentials": {"cell_angstrom": [10.5, 10.5, 31.0], "elements": "O O Si O O O O Si Si O O Si O O O Si O O Si Si Si O O Si O O O Si O O Si Si O O O O O Si Si O O O Si Si O O Si O O Si O O O O O O O O O Si O Si Si O O O O Si Si O O Si Hf O O O Hf Hf O O O Hf O Hf O Hf Hf O O Hf Hf O O O O Hf O O O O Hf Hf O Hf Hf O O O O O O O O O Hf Hf Hf Hf O O O O O Hf O O Hf O O O O Hf O O O Hf Hf O O O Hf O O O O O V O O V O O V Tc Tc O V O O O V O O O V O O O O O O O O O", "tags": "100010111010110001101101111100110011101101010001000101011110010100001000112212121111212222222122211212122112112211121222122111111112122211221221111111111111111111111111111111", "positions_angstrom": [[9.669, 2.614, 10.741], [0.514, 7.755, 8.212], [7.578, 5.099, 6.25], [5.448, 2.96, 7.604], [10.142, 0.12, 11.45], [6.96, 9.418, 6.033], [9.672, 6.527, 12.678], [8.816, 3.288, 11.929], [2.683, 0.522, 9.683], [1.35, 4.02, 5.666], [2.298, 1.459, 13.354], [0.034, 3.964, 6.65], [1.296, 1.365, 9.824], [5.758, 8.798, 12.188], [3.249, 5.728, 5.896], [6.077, 6.374, 8.504], [7.47, 6.648, 5.676], [9.832, 6.244, 9.937], [10.248, 1.186, 10.232], [3.808, 7.034, 6.66], [6.034, 2.331, 12.073], [5.742, 3.925, 11.976], [5.039, 7.69, 5.831], [9.813, 10.01, 12.911], [1.694, 6.685, 12.425], [7.531, 9.982, 10.612], [5.907, 1.565, 10.654], [5.037, 4.881, 10.888], [6.71, 7.757, 7.937], [0.316, 5.029, 7.842], [6.245, 0.154, 9.9], [4.256, 9.3, 11.475], [4.504, 6.445, 8.034], [2.979, 3.756, 7.737], [9.717, 3.382, 13.304], [3.197, 0.113, 11.142], [8.333, 4.741, 11.444], [4.164, 3.02, 8.561], [8.92, 6.245, 11.269], [0.389, 8.848, 13.281], [4.05, 3.232, 5.413], [1.91, 6.144, 9.779], [5.555, 2.891, 5.998], [0.473, 7.232, 13.278], [9.461, 0.794, 8.844], [3.743, 1.508, 8.97], [9.966, 0.881, 7.314], [5.04, 9.617, 9.999], [0.534, 10.145, 7.002], [2.902, 4.169, 6.146], [2.411, 9.718, 8.741], [5.982, 5.93, 10.061], [6.595, 4.036, 5.486], [7.625, 2.297, 12.401], [0.008, 2.388, 7.038], [5.653, 10.46, 17.064], [7.82, 7.411, 11.178], [3.819, 5.602, 11.618], [3.368, 8.038, 10.98], [0.559, 6.25, 8.852], [9.084, 4.483, 6.084], [7.308, 8.845, 11.75], [1.488, 8.949, 7.656], [4.388, 3.871, 9.852], [8.576, 0.774, 6.504], [6.12, 1.372, 5.823], [6.996, 5.216, 7.785], [7.029, 0.372, 6.759], [2.675, 6.629, 11.151], [2.605, 8.134, 6.77], [6.599, 0.377, 8.383], [6.583, 7.89, 6.312], [9.055, 1.9, 20.401], [2.423, 8.98, 21.921], [6.526, 5.551, 25.579], [1.607, 0.303, 23.773], [0.92, 3.808, 21.626], [2.718, 9.05, 24.055], [9.958, 0.673, 14.066], [9.384, 3.801, 23.574], [9.763, 3.763, 20.39], [1.063, 0.216, 21.556], [4.766, 3.802, 19.921], [6.185, 3.833, 21.542], [4.084, 2.053, 25.543], [3.596, 5.569, 20.28], [0.131, 0.3, 25.16], [4.137, 0.304, 23.579], [9.332, 2.053, 25.534], [2.721, 2.053, 24.064], [7.968, 5.55, 24.051], [9.331, 5.556, 25.53], [6.527, 9.046, 25.579], [5.115, 1.961, 21.473], [1.275, 2.051, 25.587], [5.382, 0.297, 25.164], [4.134, 3.8, 23.58], [0.015, 1.942, 21.81], [7.58, 7.308, 20.032], [6.853, 3.798, 23.772], [0.992, 7.328, 21.513], [5.381, 7.298, 25.157], [5.024, 5.02, 17.787], [5.382, 3.799, 25.165], [7.97, 2.05, 24.057], [10.437, 5.632, 21.706], [2.432, 2.12, 21.962], [1.604, 3.801, 23.774], [7.646, 5.495, 21.926], [5.108, 9.065, 21.618], [9.381, 7.3, 23.568], [6.854, 0.299, 23.77], [5.11, 5.538, 21.705], [7.349, 4.107, 17.034], [6.209, 7.283, 21.474], [0.129, 3.801, 25.162], [8.902, 9.003, 20.277], [2.718, 5.552, 24.057], [1.273, 5.553, 25.581], [9.385, 0.304, 23.572], [7.535, 0.405, 20.148], [4.132, 7.298, 23.573], [6.526, 2.047, 25.583], [6.156, 0.264, 21.69], [7.63, 2.2, 21.903], [10.112, 0.212, 19.99], [3.454, 2.16, 20.184], [8.976, 2.313, 18.34], [2.216, 3.818, 20.024], [8.702, 7.189, 16.733], [10.072, 7.37, 19.917], [0.129, 7.3, 25.154], [7.643, 9.069, 21.924], [1.6, 7.301, 23.762], [4.084, 9.049, 25.529], [7.968, 9.05, 24.049], [3.569, 8.911, 20.137], [10.408, 9.029, 21.754], [6.852, 7.3, 23.762], [1.276, 9.048, 25.579], [8.952, 5.659, 20.234], [9.333, 9.051, 25.525], [4.082, 5.553, 25.535], [3.74, 9.619, 13.166], [5.104, 1.621, 13.206], [0.634, 6.721, 14.836], [9.078, 3.622, 17.289], [7.79, 9.496, 18.267], [3.542, 1.641, 18.098], [3.865, 0.241, 17.192], [9.52, 4.936, 18.19], [6.014, 7.642, 16.75], [6.43, 0.422, 18.568], [1.611, 7.302, 16.282], [7.521, 8.388, 16.761], [0.763, 8.498, 17.114], [9.541, 2.286, 14.658], [8.046, 2.211, 15.19], [3.364, 0.452, 15.594], [1.97, 6.03, 17.341], [3.633, 0.71, 13.755], [3.042, 7.944, 15.697], [2.514, 0.293, 20.173], [8.353, 9.318, 12.913], [6.141, 4.002, 18.299], [10.278, 3.177, 16.055], [5.155, 0.009, 19.641], [2.433, 5.548, 21.937], [4.803, 7.235, 19.926], [2.315, 7.262, 19.978], [7.693, 9.354, 15.409], [3.32, 9.405, 18.065], [7.171, 4.395, 19.74], [6.25, 2.1, 18.42]]}, "structure_after_r2SCAN": {"cell_angstrom": [10.5, 10.5, 31.0], "elements": "O O Si O O O O Si Si O O Si O O O Si O O Si Si Si O O Si O O O Si O O Si Si O O O O O Si Si O O O Si Si O O Si O O Si O O O O O O O O O Si O Si Si O O O O Si Si O O Si Hf O O O Hf Hf O O O Hf O Hf O Hf Hf O O Hf Hf O O O O Hf O O O O Hf Hf O Hf Hf O O O O O O O O O Hf Hf Hf Hf O O O O O Hf O O Hf O O O O Hf O O O Hf Hf O O O Hf O O O O O V O O V O O V Tc Tc O V O O O V O O O V O O O O O O O O O", "tags": "100010111010110001101101111100110011101101010001000101011110010100001000112212121111212222222122211212122112112211121222122111111112122211221221111111111111111111111111111111", "positions_angstrom": [[9.661, 2.537, 10.788], [0.514, 7.755, 8.212], [7.578, 5.099, 6.25], [5.448, 2.96, 7.604], [10.176, 0.031, 11.378], [6.96, 9.418, 6.033], [9.724, 6.471, 12.766], [8.92, 3.248, 12.015], [2.695, 0.517, 9.685], [1.35, 4.02, 5.666], [2.496, 1.368, 13.923], [0.034, 3.964, 6.65], [1.311, 1.366, 9.834], [5.778, 8.8, 12.188], [3.249, 5.728, 5.896], [6.077, 6.374, 8.504], [7.47, 6.648, 5.676], [9.878, 6.238, 10.002], [10.266, 1.151, 10.211], [3.808, 7.034, 6.66], [6.149, 2.322, 12.121], [5.793, 3.898, 11.985], [5.039, 7.69, 5.831], [9.868, 9.94, 12.839], [1.737, 6.596, 12.39], [7.568, 9.864, 10.564], [6.083, 1.532, 10.719], [5.095, 4.856, 10.885], [6.71, 7.757, 7.937], [0.316, 5.029, 7.842], [6.305, 0.125, 9.903], [4.27, 9.301, 11.458], [4.504, 6.445, 8.034], [2.979, 3.756, 7.737], [9.988, 3.319, 13.291], [3.193, 0.11, 11.162], [8.424, 4.695, 11.543], [4.164, 3.02, 8.561], [8.979, 6.205, 11.341], [0.449, 8.793, 13.189], [4.05, 3.232, 5.413], [1.942, 6.142, 9.743], [5.555, 2.891, 5.998], [0.56, 7.189, 13.261], [9.461, 0.794, 8.844], [3.743, 1.508, 8.97], [9.966, 0.881, 7.314], [5.051, 9.647, 10.007], [0.534, 10.145, 7.002], [2.902, 4.169, 6.146], [2.411, 9.718, 8.741], [6.022, 5.923, 10.065], [6.595, 4.036, 5.486], [7.711, 2.344, 12.608], [0.008, 2.388, 7.038], [6.657, 10.135, 17.098], [7.852, 7.346, 11.293], [3.868, 5.586, 11.591], [3.383, 8.031, 10.991], [0.559, 6.25, 8.852], [9.084, 4.483, 6.084], [7.333, 8.806, 11.766], [1.488, 8.949, 7.656], [4.447, 3.84, 9.861], [8.576, 0.774, 6.504], [6.12, 1.372, 5.823], [6.996, 5.216, 7.785], [7.029, 0.372, 6.759], [2.718, 6.6, 11.11], [2.605, 8.134, 6.77], [6.599, 0.377, 8.383], [6.583, 7.89, 6.312], [10.166, 1.558, 20.358], [3.54, 8.58, 21.945], [7.668, 5.175, 25.597], [2.749, -0.073, 23.791], [2.071, 3.436, 21.605], [3.86, 8.674, 24.073], [10.14, 0.603, 13.982], [10.525, 3.425, 23.593], [10.956, 3.386, 20.3], [2.138, -0.159, 21.592], [5.885, 3.346, 20.097], [7.294, 3.437, 21.647], [5.225, 1.677, 25.562], [4.792, 5.197, 20.247], [1.273, -0.077, 25.179], [5.279, -0.073, 23.597], [10.474, 1.676, 25.553], [3.862, 1.676, 24.082], [9.11, 5.174, 24.07], [10.472, 5.179, 25.549], [7.669, 8.67, 25.598], [6.247, 1.549, 21.599], [2.416, 1.675, 25.606], [6.524, -0.079, 25.182], [5.276, 3.424, 23.598], [1.123, 1.586, 21.792], [8.7, 6.94, 20.048], [7.995, 3.422, 23.791], [2.132, 6.912, 21.508], [6.523, 6.922, 25.176], [5.859, 4.792, 18.226], [6.523, 3.423, 25.183], [9.111, 1.674, 24.075], [11.548, 5.233, 21.706], [3.547, 1.738, 22.002], [2.746, 3.425, 23.792], [8.796, 5.126, 21.954], [6.247, 8.714, 21.652], [10.523, 6.923, 23.586], [7.996, -0.077, 23.788], [6.258, 5.184, 21.718], [8.19, 3.982, 17.222], [7.345, 6.927, 21.505], [1.271, 3.424, 25.181], [10.044, 8.614, 20.271], [3.86, 5.176, 24.076], [2.415, 5.177, 25.6], [10.527, -0.072, 23.591], [8.613, 0.081, 20.112], [5.274, 6.922, 23.592], [7.668, 1.671, 25.602], [7.31, -0.112, 21.706], [8.793, 1.828, 21.919], [11.197, -0.152, 20.009], [4.577, 1.742, 20.249], [9.951, 1.915, 18.265], [3.366, 3.409, 20.031], [9.581, 6.666, 17.148], [11.194, 6.967, 19.923], [1.271, 6.924, 25.173], [8.801, 8.714, 21.932], [2.742, 6.925, 23.781], [5.226, 8.672, 25.548], [9.11, 8.673, 24.068], [4.673, 8.536, 20.166], [11.528, 8.627, 21.742], [7.994, 6.924, 23.78], [2.417, 8.671, 25.598], [10.065, 5.255, 20.221], [10.475, 8.675, 25.543], [5.224, 5.177, 25.553], [3.765, 9.604, 13.172], [5.227, 1.572, 13.242], [0.818, 6.783, 14.843], [9.953, 3.217, 17.199], [8.792, 9.181, 18.236], [4.564, 1.275, 18.157], [4.835, -0.114, 17.236], [10.461, 4.476, 18.136], [6.899, 7.246, 17.029], [7.455, 0.124, 18.571], [1.956, 7.239, 16.213], [8.443, 7.889, 16.92], [1.343, 8.526, 17.135], [10.155, 2.212, 14.617], [8.84, 2.306, 15.577], [4.215, 0.121, 15.693], [2.236, 5.906, 17.2], [3.889, 0.598, 13.922], [3.413, 7.706, 15.539], [3.59, -0.099, 20.229], [8.364, 9.365, 12.92], [7.091, 3.718, 18.461], [11.181, 2.881, 15.918], [6.208, -0.301, 19.679], [3.56, 5.165, 21.944], [5.942, 6.912, 19.989], [3.453, 6.865, 19.972], [8.687, 8.535, 15.398], [4.353, 9.02, 18.099], [8.251, 3.972, 19.834], [7.261, 1.796, 18.438]]}, "run_times": ["melt and quench of 2 cells with the learned potential PET-MAD, 64 runs (174 atoms): 2,580 to 5,944 s each on 4 vCPUs (AMD EPYC, Intel Xeon).", "r²SCAN relaxation, 127 runs (174 atoms): 127 to 1,290 s each on 16 vCPUs (AMD EPYC, Intel Xeon).", "HSE06 single point, 4 runs (174 atoms): 1,443 to 2,003 s each on 16 vCPUs (Intel Xeon)."]}